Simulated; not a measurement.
{"formula": "CaMg6NiO8", "space_group": "P4/mmm", "property": "magnetic ordering temperature, exchange couplings and magnons", "method": {"name": "r²SCAN linear response, with a classical Monte Carlo", "program": "The DFT code and UppASD 6.0.2", "known_error": "On insulators it came within a fifth of the measured ordering temperature for 10 of 16 in our first test, but within a quarter for only 3 of 11 in a second, where it gave 0.5 to 5 times the measured one."}, "notes": ["The spins are turned slightly, with all the electrons free to relax, and the energy is mapped on E = −Σ J e·e over pairs of unit vectors, so a positive J favours parallel spins.", "The magnons are from linear spin-wave theory without anisotropy.", "The response is on a k-mesh of 75 points, with 332 empty bands and a smearing of 0.05 eV.", "The response leaves out the U with which the crystal was relaxed.", "The Curie–Weiss temperature is much rougher than an ordering temperature, and can have the wrong sign where couplings compete.", "A coupling's neighbours are the number of such pairs that an atom of its first site has, on average.", "With the same couplings, quantum spins S would have mean-field and Curie–Weiss temperatures (S + 1)/S times as large as these classical ones.", "For Cr, Mn, Fe and Ni, r²SCAN's couplings are about 1.1 to 1.7 times too strong (judging by Alaei et al., arXiv:2504.15764). Classical spins order too low, which partly hides that in the temperature.", "The remaining notes are on the crystal's structure and ground state.", "In our tests on oxides of divalent Mn or Ni, the gap in r²SCAN with a U was mostly too narrow, by up to 1.8 eV.", "r²SCAN+U can choose the wrong magnetic order, or give one to a crystal that really has none."], "caution": "Some of these results are doubtful; see the notes after them.", "structure": {"cell": {"a": 4.32, "c": 8.532}, "sites": [["Ca", "1a", 0, 0, 0], ["Mg", "1c", 0.5, 0.5, 0], ["Mg", "1d", 0.5, 0.5, 0.5], ["Mg", "4i", 0, 0.5, 0.2575], ["Ni", "1b", 0, 0, 0.5], ["O", "2e", 0, 0.5, 0.5], ["O", "2f", 0, 0.5, 0], ["O", "2g", 0, 0, 0.2642], ["O", "2h", 0.5, 0.5, 0.2513]], "relaxed_in": "r²SCAN+U (U = 2.4 eV on Ni)", "starting_structure": "a calculated one from the Materials Project"}, "values": {"neel_temperature_K": 237, "mean_field_temperature_K": 474, "curie_weiss_temperature_K": -476, "model_keeps_the_order": true, "magnon_bandwidth_meV": 135, "fastest_magnon_speed_km_per_s": 62, "slowest_magnon_speed_km_per_s": 11, "mean_spins_with_what_they_induce_μB": {"Ni": 1.86}, "chief_couplings": [{"pair": "Ni–Ni", "distance_Å": 4.32, "neighbours": 4, "spins": "opposed", "J_meV": -30.6}, {"pair": "Ni–Ni", "distance_Å": 6.11, "neighbours": 4, "spins": "parallel", "J_meV": -1.0}, {"pair": "Ni–Ni", "distance_Å": 8.53, "neighbours": 2, "spins": "opposed", "J_meV": -0.3}, {"pair": "Ni–Ni", "distance_Å": 8.64, "neighbours": 4, "spins": "parallel", "J_meV": 1.1}]}, "ground_state": {"method": "r²SCAN+U", "program": "dft", "energy_above_hull_meV_per_atom": 79, "magnetic_order": "antiferromagnetic"}, "notes_on_the_results": {"notes": ["In this calculation it is an insulator.", "All of one atom's couplings add up to: Ni +122 meV. In such a sum each counts as positive where it favours this order. The model fades them out between 7 and 14 Å, and each sum is of the faded ones, though the chief couplings are given whole. In the model, parallel spins lie 123 meV per spin above this order, with the structure held.", "In the model this order is stable against every small turn, so no spiral, canting or other order lies lower.", "In one direction its order has next to no stiffness, since its layers or chains are hardly coupled or since couplings cancel, and a lone layer or chain of such spins never quite orders. So the Monte Carlo's figure is only an estimate: the temperature at which the order spreads across the finite sample that was simulated, or across one of its layers. Whether and where the real crystal orders would depend on its anisotropy and on quantum fluctuations, which are left out."]}, "run_times": {"this_property": ["r²SCAN single point (32 atoms, 75 k-points, spin-polarised, light settings): 10 s on 16 vCPUs (Intel Xeon).", "r²SCAN single point with exchange couplings (32 atoms, 75 k-points, spin-polarised): 5.8 min on 16 vCPUs (Intel Xeon).", "UppASD, classical Heisenberg Monte Carlo temperature scan with the model's ground state and spin waves (2 spins and 78 couplings per cell, supercells of some thousands of spins): 40 s on 16 vCPUs (AMD EPYC).", "Together these used 1.8 vCPU-hours."]}}